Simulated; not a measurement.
{"material": "amorphous Ta₇₀Nb₁₈Bi₁₂ oxide", "family": "optical oxide films and glasses", "design": {"base": "Ta", "second": "Nb", "second_percent": 18, "third": "Bi", "third_percent": 12, "fourth": null, "fourth_percent": 0}, "nominal_atomic_percent": {"Bi": 3.55, "Nb": 5.33, "O": 70.41, "Ta": 20.71}, "method": "One cell of this glass, which learned potentials quenched from the melt and DFT then relaxed. One cell's values scatter about the glass's. Springs kept the hot anions from pairing. So fast a quench leaves more disorder than a real glass has, and the composition may really crystallise or unmix. VASP then calculated the cells in r²SCAN+rVV10 at one k-point, without spin. A cell counts as relaxed if no force is over 0.15 eV/Å. A learned potential proposes how the ions follow a strain or a field, and directions in which it slides are pinned. That can leave one cell's modulus a fifth too high. The moduli are Voigt's averages, an upper bound. Neighbours are counted within 1.32 times the cation's usual distance to its three nearest anions, and their means are over the cations. The mean bond length averages each kind of bond's median. The formation energy is from the elements' crystals and molecules, whose runs had their own cutoff and k-meshes, with no correction. The electrons' responses are plain r²SCAN's. The spectrum is of independent electrons on a finer mesh, with the empty bands raised by HSE06's shift. Tauc's line is fitted where α is 30,000 to 200,000 per cm, and no gap is given where it ends well below the cells' lowest transitions. The index is at 633 nm, from ε∞ in a finite field, with that spectrum's dispersion.", "check_against_measurements": {"summary": "Against measurements on dense films and bulk glasses of oxides and oxynitrides, this method's mean error, and its root-mean-square error in a change, were: density 1% low and 5% (45 cases); Young's modulus 18% low and 21% (29 cases); index 1% high and 3% (34 cases); dielectric constant κ 3% low and 37% (76 cases); Tauc gap 13% low and 23% (31 cases, and 1 with no value). Over amorphous materials of all sorts, they were 1% high and 2% for 50 bond lengths, and 1% high and 13% for 53 coordination numbers. No formation energy or thermal conductivity was compared.", "properties": {"density": {"bar": "met", "least_change_taken_as_resolved": "12%"}, "Young's modulus": {"bar": "missed, with an error in a change of 21% (23% among films), against a bar of 11% and 64% for predicting no change", "least_change_taken_as_resolved": "26%"}, "refractive index": {"bar": "missed, with an error in a change of 4.1% among films, against a bar of 3.5% and 19% for predicting no change", "least_change_taken_as_resolved": "7%"}, "dielectric constant κ": {"bar": "missed, with an error in a change of 37% (45% among films), against a bar of 15% and 90% for predicting no change", "least_change_taken_as_resolved": "57%"}, "Tauc gap": {"bar": "missed, with an error in a change of 23%, against a bar of 9% and 39% for predicting no change", "least_change_taken_as_resolved": "26%"}, "mean bond length": {"bar": "missed, with an error in a change of 2.7% among films, against a bar of 2% and 22% for predicting no change", "least_change_taken_as_resolved": "4%"}, "mean coordination number": {"bar": "missed, with an error in a change of 13% (15% among films), against a bar of 10% and 69% for predicting no change", "least_change_taken_as_resolved": "17%"}}}, "atoms_in_the_cell": {"Bi": 4, "Nb": 5, "O": 71, "Ta": 21}, "density_g_per_cm3": 7.458, "youngs_modulus_gpa": 88.902, "mean_coordination": 5.933, "mean_bond_length_angstrom": 2.023, "formation_energy_ev_per_atom": -2.843, "static_dielectric_constant": 21.679, "refractive_index": 2.203, "tauc_gap_ev": 4.173, "bulk_modulus_gpa": 75.381, "shear_modulus_gpa": 34.103, "electronic_dielectric_constant": 4.625, "hse06_gap_between_levels_at_gamma_ev": 4.354, "failures": [], "structure_from_the_learned_potential": {"cubic_cell_side_angstrom": 11.481, "positions_angstrom": {"Bi": [[1.043, 9.482, 0.89], [9.415, 8.875, 5.019], [11.442, 9.441, 8.102], [5.91, 4.992, 7.428]], "Nb": [[2.258, 0.287, 9.931], [2.918, 7.453, 8.035], [6.281, 10.323, 4.485], [10.897, 6.264, 9.028], [0.179, 0.176, 4.108]], "O": [[3.166, 2.109, 10.157], [0.879, 4.669, 1.175], [8.33, 6.151, 5.357], [6.615, 5.191, 3.079], [2.775, 6.321, 6.522], [1.012, 2.649, 2.994], [8.294, 6.911, 0.087], [10.697, 8.692, 1.581], [5.818, 5.202, 0.171], [10.64, 5.39, 7.282], [7.804, 1.936, 3.237], [8.259, 0.876, 6.972], [6.272, 2.744, 1.384], [3.028, 2.999, 5.239], [8.3, 7.613, 3.056], [9.485, 5.278, 9.805], [3.636, 0.831, 2.728], [9.729, 2.642, 8.511], [1.081, 4.807, 9.733], [7.581, 0.783, 9.398], [7.425, 3.412, 10.018], [3.269, 4.931, 11.189], [10.02, 3.017, 2.083], [10.277, 5.908, 2.151], [5.516, 7.875, 3.129], [8.515, 3.02, 5.604], [4.675, 7.597, 0.298], [1.56, 0.434, 7.939], [8.241, 4.317, 0.842], [2.036, 7.372, 1.203], [5.515, 6.174, 5.43], [10.097, 7.895, 8.849], [8.504, 0.971, 0.492], [2.329, 3.218, 7.779], [8.063, 4.471, 7.581], [8.035, 9.838, 9.781], [10.172, 11.321, 8.584], [4.078, 5.774, 2.189], [2.969, 9.204, 7.37], [7.072, 8.594, 5.134], [8.167, 9.609, 0.983], [4.705, 9.973, 5.466], [6.382, 0.628, 5.06], [2.85, 11.445, 0.231], [4.715, 7.43, 8.658], [1.011, 7.405, 8.294], [3.94, 3.408, 2.554], [11.252, 10.269, 5.186], [1.305, 5.19, 3.826], [4.167, 4.824, 8.918], [5.735, 11.1, 0.153], [2.767, 6.996, 9.997], [9.081, 9.548, 7.041], [10.104, 1.154, 4.319], [6.499, 6.009, 9.495], [3.436, 9.541, 1.865], [1.037, 10.227, 10.003], [2.768, 7.733, 3.788], [5.786, 10.618, 2.731], [3.844, 0.784, 6.74], [0.242, 7.495, 5.303], [0.642, 1.616, 9.953], [11.479, 6.845, 10.887], [3.79, 11.002, 9.119], [1.871, 0.823, 4.776], [10.423, 4.41, 4.525], [8.329, 10.715, 4.519], [6.238, 10.417, 7.631], [0.224, 2.001, 6.609], [0.535, 10.988, 2.448], [6.079, 2.799, 7.63]], "Ta": [[4.372, 10.591, 7.299], [1.526, 5.952, 0.025], [8.232, 2.519, 1.523], [8.069, 10.749, 8.102], [7.82, 5.223, 10.704], [3.911, 7.593, 2.183], [9.332, 7.436, 1.558], [2.169, 1.789, 6.552], [8.26, 1.264, 4.958], [2.716, 3.794, 9.548], [4.667, 6.355, 10.372], [9.313, 4.743, 6.068], [5.464, 4.397, 1.863], [11.223, 4.308, 2.787], [1.744, 6.63, 4.884], [11.128, 1.448, 8.389], [7.6, 10.853, 11.339], [7.719, 2.48, 8.439], [6.719, 6.828, 4.27], [4.329, 11.102, 1.489], [2.764, 2.362, 3.499]]}}, "structure_relaxed_by_dft": {"cubic_cell_side_angstrom": 11.156, "positions_angstrom": {"Bi": [[0.987, 9.628, 1.101], [9.346, 8.788, 4.416], [0.239, 9.443, 7.092], [5.415, 4.675, 7.145]], "Nb": [[2.231, 0.419, 9.702], [2.394, 6.995, 7.972], [6.066, 9.794, 4.302], [10.244, 5.993, 8.876], [0.205, 0.8, 4.118]], "O": [[3.117, 2.162, 10.149], [0.916, 4.438, 1.136], [8.006, 5.816, 5.482], [6.416, 4.948, 3.233], [2.184, 5.851, 6.421], [1.052, 2.581, 3.212], [7.944, 6.585, 11.134], [10.477, 8.48, 1.964], [5.643, 5.006, 10.967], [10.33, 5.16, 7.117], [7.582, 2.009, 2.948], [7.751, 0.737, 6.747], [5.947, 2.428, 1.146], [3.612, 2.805, 5.096], [8.096, 7.245, 2.926], [9.509, 4.619, 9.942], [3.937, 0.959, 2.596], [9.44, 2.699, 7.429], [0.982, 4.963, 9.404], [7.604, 0.526, 9.171], [7.587, 2.949, 10.085], [3.12, 4.9, 10.807], [9.734, 2.879, 1.746], [9.92, 5.667, 2.046], [5.433, 7.86, 3.286], [7.516, 3.006, 5.689], [4.657, 7.644, 0.265], [1.578, 0.425, 7.668], [7.613, 4.343, 0.982], [2.003, 7.177, 1.374], [5.261, 6.223, 5.545], [8.582, 6.614, 8.725], [8.503, 0.689, 0.503], [2.786, 2.983, 7.554], [7.594, 4.298, 7.933], [8.472, 9.408, 9.421], [10.059, 0.08, 7.922], [4.36, 5.775, 1.95], [2.53, 8.6, 6.918], [7.167, 8.338, 5.06], [8.141, 9.055, 0.866], [4.666, 9.334, 5.508], [5.892, 0.519, 4.757], [2.895, 0.002, 0.297], [4.283, 7.733, 8.407], [0.528, 7.358, 8.225], [3.905, 3.524, 2.357], [0.004, 10.363, 5.105], [0.985, 5.249, 3.754], [3.573, 5.241, 8.454], [5.766, 10.639, 11.012], [2.484, 7.1, 9.941], [9.181, 9.124, 6.671], [9.641, 1.353, 4.51], [6.034, 5.971, 8.906], [3.474, 9.429, 1.966], [0.704, 10.666, 10.209], [2.823, 7.508, 3.872], [5.924, 10.253, 2.471], [4.032, 0.263, 6.82], [0.139, 7.706, 5.363], [0.799, 2.315, 9.238], [10.827, 6.81, 10.833], [3.449, 10.311, 8.985], [2.232, 0.716, 4.593], [9.904, 4.057, 4.444], [7.986, 10.533, 4.29], [6.242, 9.652, 7.671], [0.65, 2.019, 6.031], [0.275, 0.004, 2.454], [5.67, 2.438, 7.937]], "Ta": [[4.344, 9.523, 7.413], [1.335, 5.95, 0.101], [7.943, 2.454, 1.072], [8.065, 10.246, 7.755], [7.589, 5.086, 9.992], [3.844, 7.511, 2.195], [9.069, 7.314, 1.341], [2.75, 1.481, 6.329], [7.645, 1.329, 4.682], [2.433, 3.683, 9.291], [4.458, 6.377, 10.079], [8.992, 4.325, 6.036], [5.604, 4.286, 1.636], [10.814, 4.159, 2.625], [1.524, 6.605, 4.833], [11.006, 1.672, 7.717], [7.642, 10.396, 10.858], [7.441, 2.252, 8.188], [6.588, 6.549, 4.321], [4.514, 10.872, 1.325], [2.972, 2.358, 3.393]]}}, "run_times": ["melt and quench on the learned potential PET-MAD-S 1.6 (with VASP's single points, to correct its pressure), 6 runs (101 to 102 atoms): 7,052 to 9,235 s each on 4 vCPUs (AMD EPYC).", "r²SCAN+rVV10 relaxation in VASP, 6 runs (101 to 102 atoms): 521 to 1,737 s each on 16 vCPUs (AMD EPYC, Intel Xeon).", "r²SCAN response to a field in VASP, 4 runs (101 to 102 atoms): 2,071 to 2,838 s each on 16 vCPUs (AMD EPYC, Intel Xeon).", "r²SCAN response to a field in VASP (again, by damped steps, as the Born charges had missed their sum rule), 4 runs (101 to 102 atoms): 2,809 to 7,561 s each on 16 vCPUs (AMD EPYC, Intel Xeon).", "r²SCAN+rVV10 force constants in VASP, 4 runs (101 to 102 atoms): 496 to 1,234 s each on 16 vCPUs (AMD EPYC, Intel Xeon).", "r²SCAN+rVV10 elastic constants in VASP, 6 runs (101 to 102 atoms): 986 to 1,469 s each on 16 vCPUs (AMD EPYC, Intel Xeon).", "HSE06 levels in VASP, 4 runs (101 to 102 atoms): 363 to 550 s each on 16 vCPUs (AMD EPYC).", "r²SCAN optical spectrum in VASP, 4 runs (101 to 102 atoms): 606 to 1,057 s each on 16 vCPUs (AMD EPYC, Intel Xeon)."]}